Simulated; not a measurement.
{"formula": "MgSnP2O7", "space_group": "P2_1/c", "property": "effective masses", "method": {"name": "r²SCAN without spin–orbit coupling or phonons, as the bare bands' conductivity masses, averaged over each edge's carriers at 300 K", "program": "The DFT code and BoltzTraP2 26.3.1", "known_error": "We have no test on bands as narrow as its holes', whose masses depend strongly on the functional, and whose real carriers often hop as small polarons, while in our tests the electrons' masses of 12 semiconductors were 8% off HSE06's."}, "notes": ["A carrier's mass is the harmonic mean over directions.", "The distance to the next band is the least at one k-point, among the states within 0.1 eV of the edge.", "Spin–orbit coupling on its heavy atoms can change the masses markedly.", "Coordinates of k are in the reciprocal axes of the conventional cell.", "The remaining notes are on the crystal's structure and ground state.", "The gap in r²SCAN is typically 20 to 30% too narrow, by our tests."], "caution": "The crystal's structure or ground state is in some doubt; see the notes after the results.", "structure": {"cell": {"a": 6.971, "b": 9.402, "c": 9.316, "beta": 109.73}, "sites": [["Mg", "4e", 0.1881, 0.0564, 0.2941], ["Sn", "4e", 0.303, 0.1134, 0.9483], ["P", "4e", 0.0159, 0.7055, 0.9608], ["P", "4e", 0.4044, 0.7355, 0.7275], ["O", "4e", 0.0163, 0.5945, 0.8444], ["O", "4e", 0.011, 0.1435, 0.0991], ["O", "4e", 0.1504, 0.181, 0.4642], ["O", "4e", 0.2252, 0.6847, 0.0983], ["O", "4e", 0.3603, 0.5778, 0.7207], ["O", "4e", 0.4025, 0.2291, 0.3121], ["O", "4e", 0.4206, 0.696, 0.3776]], "relaxed_in": "r²SCAN", "starting_structure": "a calculated one from the Materials Project"}, "values": {"electron_mass_mₑ": 2.7, "electron_masses_by_direction_mₑ": {"along b": 1.6, "at 4° from c": 3.2, "at 4° from the normal to the bc plane": 6.0}, "electron_density_of_states_mass_mₑ": 2.5, "effective_density_of_conduction_states_at_300_K_per_cm3": 1e+20, "conduction_bottom_at": "Γ", "distance_to_the_next_conduction_band_eV": 0.11, "hole_mass_mₑ": 5.3, "hole_masses_by_direction_mₑ": {"along [101]": 2.6, "along b": 9.3, "at 16° from [10−1]": 14}, "hole_density_of_states_mass_mₑ": 6.9, "effective_density_of_valence_states_at_300_K_per_cm3": 4.5e+20, "valence_top_at": "zone-boundary point k = (0.5, 0.5, 0)", "distance_to_the_next_valence_band_eV": 0.0}, "ground_state": {"method": "r²SCAN", "program": "dft", "energy_above_hull_meV_per_atom": 36, "magnetic_order": "none"}, "notes_on_the_results": {"notes": ["Two bands meet at the valence top, to within 5 meV.", "The remaining notes are on the crystal's structure and ground state.", "The crystal's relaxation moved far from the starting structure.", "Learned potentials relaxed some other structures of this formula and put them higher, and DFT didn't calculate them, so one may still be lower."]}, "run_times": {"this_property": ["r²SCAN single point with band energies, 5 runs (44 atoms, 20 k-points): from 14 s (bands at 38 k-points) to 2.2 min (bands at 320 k-points) on 16 vCPUs (AMD EPYC), summing to 5.5 min.", "BoltzTraP2, band interpolation and Boltzmann transport (44 atoms, 5 bands, 330 irreducible k-points): 3 s on 4 vCPUs (AMD EPYC).", "Together these used 88 vCPU-minutes."]}}